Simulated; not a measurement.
{"material": "amorphous SiO₂/largely crystalline HfO₂ with an oxide layer of 50% Ta and 50% W, at 3.6×10¹⁴ cations/cm²", "family": "thinner and thicker dipole layers between amorphous silica and largely crystalline hafnia", "design": {"dopant": "W", "codopant": "Ta", "share": 50, "cations": 4}, "added_cations_1e14_per_cm2": {"Ta": 1.81, "W": 1.81}, "method": "Learned potentials made this structure. NEP89 quenched the two films, and PET-MAD relaxed them, and then, with every mass set to 25 u, melted the middle of the stack at 5000 K, held it at 3200 K for 4.5 ps, cooled it to 1400 K in 9 ps and then to 100 K, and relaxed it. r²SCAN at 500 eV (PAW, Γ point, dipole correction) then relaxed it for up to 12 steps, towards 0.12 eV/Å. Atoms tagged 0 stayed where the potentials put them, and those tagged 2 moved as one body. The undoped stacks' and crystalline oxides' values were calculated beforehand in the DFT code, with the same PAW files. A threshold shift is the vacuum step of a blank, which is the same stack with a layer of HfO₂, less this stack's. The blank's layer has as many cations as this one. What HSE06 adds to the blank is taken from a blank with eight. No cell was tested for whether bonds still join the silica to the hafnia.", "check_against_measurements": "At this dose the method failed its check. With La, Al and Y, mean shifts from the blank were 0.165 V off, where predicting no shift gives 0.166, though the three came out in the measured order. From the stack with no layer, which wasn't the check's zero, they were 0.05 V off. The measured values were interpolated or scaled from other doses, and the other elements and quantities are unchecked at this one. Measured with Ta alone, in other stacks: about +0.1 V from a cap of unknown dose (Sato et al., VLSI Symposium 2008). No measured shift was compared for W.", "limits": "There is no silicon channel, gate metal or fixed charge, and the layer was put at the interface by hand. The potentials have no explicit long-range electrostatics. PET-MAD's energies favour large dipoles more than r²SCAN's do, so it probably exaggerates differences between layers. The slab's free faces can set its gap. The melt's height is fixed by an assumed volume for each oxide, which the added thickness mostly repeats.", "note": "This is one small glass. Its step scatters from glass to glass by 0.6 to 1.2 V, depending on the layer, so only the mean of many is a prediction. A state's shares are as the DFT code divides it among the atoms, and another division would give other shares.", "zero_of_the_shifts": "The blank only adds HfO₂ to HfO₂, which should shift nothing, yet its vacuum step lies 0.21 ± 0.05 V from that of the stack with no layer, for an unknown cause. So the zero of these shifts is unsure by about that much, and those from the blank were mostly more negative than the measured ones. This layer's mean shift is negative from the blank and positive from the stack with no layer, so the calculation doesn't show which way it moves a threshold.", "threshold_shift_of_all_cells_V": {"mean": -0.165, "standard_error": 0.078, "cells": 126, "mean_from_the_stack_with_no_layer": 0.047}, "r2SCAN": {"vacuum_step_hafnia_less_silica_eV": 0.697, "slab_gap_eV": 2.732, "highest_filled_state_shares": {"Si": 0.0, "O": 0.96, "Hf": 0.04, "W": 0.0, "Ta": 0.0}, "lowest_empty_state_shares": {"Si": 0.37, "O": 0.62, "Hf": 0.0, "W": 0.01, "Ta": 0.0}, "threshold_shift_V": -2.138, "largest_force_left_eV_per_angstrom": 0.437, "dopants": {"Ta": {"effective_coordination_number": 4.78, "oxygen_bond_angstrom": 1.911, "share_of_its_oxygens_on_Si": 0.33, "share_of_its_oxygens_on_Hf": 0.33}, "W": {"effective_coordination_number": 4.95, "oxygen_bond_angstrom": 1.865, "share_of_its_oxygens_on_Si": 0.09, "share_of_its_oxygens_on_Hf": 0.64}}, "Si_O_Si_bridges": 43, "oxygens_on_one_Si": 9, "O_O_bonds": 0}, "structure_from_the_learned_potentials": {"cell_angstrom": [10.5, 10.5, 28.0], "elements": "Si Si Si O O Si O Si O O O O O Si O Si O Si O O O Si O O Si O O O O O Si Si Si O Si Si O Si O O O O Si O Si O O O O O Si Si O O O Si Si O O O Si O O Si O O O O O O O O O O Hf O Hf Hf Hf O O Hf O O O O O O Hf Hf O Hf Hf O O Hf Hf O O Hf Hf Hf O O O Hf O Hf O Hf Hf O O O O O Hf O O Hf O O O O O O O O O O Hf O O O O O Hf O O Hf O O O Hf O O W O O Ta O O W Ta O O O O O", "tags": "011111111000010101011101111100100011001111100111110000000001000010010111211122221121122112212122121221212111221211121122111121211211222121222221111111111111111", "positions_angstrom": [[6.223, 4.49, 6.392], [6.084, 4.058, 11.822], [7.569, 3.489, 9.028], [2.635, 1.701, 12.058], [8.714, 7.737, 12.833], [1.01, 5.355, 10.89], [1.012, 4.689, 9.398], [9.312, 7.249, 11.435], [10.066, 5.838, 11.48], [4.187, 0.811, 5.742], [7.568, 8.087, 5.843], [6.368, 3.982, 7.92], [7.666, 4.291, 5.644], [4.691, 6.305, 13.262], [9.73, 7.758, 7.324], [4.199, 1.559, 11.729], [4.166, 2.169, 7.936], [6.591, 10.354, 11.634], [9.373, 4.705, 7.579], [8.329, 2.17, 15.109], [4.07, 1.54, 15.43], [2.565, 8.584, 12.802], [4.89, 8.663, 6.197], [2.432, 3.19, 14.109], [8.52, 9.121, 13.708], [8.148, 7.116, 10.246], [6.421, 9.056, 10.612], [7.397, 0.811, 10.551], [3.679, 10.112, 8.035], [10.27, 10.38, 7.052], [7.538, 0.63, 8.958], [9.988, 9.17, 8.066], [6.169, 7.696, 6.652], [6.127, 0.39, 8.217], [7.305, 8.256, 9.537], [1.584, 2.762, 12.802], [9.416, 6.224, 5.295], [9.2, 7.764, 5.79], [9.114, 3.697, 9.63], [4.895, 2.97, 12.048], [3.716, 7.44, 12.658], [10.229, 8.432, 10.805], [1.265, 8.363, 10.247], [8.571, 9.499, 8.743], [10.389, 3.931, 8.591], [5.346, 5.503, 11.983], [8.025, 1.998, 8.337], [6.668, 3.711, 10.344], [1.729, 6.788, 10.45], [7.576, 10.079, 12.831], [9.216, 4.729, 5.948], [3.746, 9.859, 6.415], [6.428, 7.874, 8.276], [5.076, 3.48, 5.787], [2.205, 9.547, 5.875], [0.645, 10.102, 5.719], [0.906, 2.618, 6.049], [0.977, 9.071, 8.686], [0.717, 1.18, 5.247], [7.281, 3.97, 12.887], [3.995, 2.358, 6.316], [5.842, 6.102, 6.354], [2.51, 2.918, 5.924], [4.596, 0.791, 8.698], [4.315, 1.062, 10.199], [0.59, 2.769, 7.669], [10.373, 3.712, 5.373], [2.259, 9.154, 11.25], [10.183, 8.895, 5.024], [5.859, 6.951, 14.168], [5.245, 0.415, 12.313], [1.522, 4.174, 11.878], [9.948, 4.686, 21.154], [8.44, 0.734, 19.392], [6.459, 8.492, 19.009], [0.804, 8.525, 18.707], [1.199, 0.551, 21.447], [6.448, 8.459, 22.544], [2.944, 3.212, 22.546], [6.448, 9.933, 21.155], [2.197, 8.735, 16.112], [10.202, 1.256, 15.239], [6.448, 1.96, 20.961], [7.844, 8.723, 15.105], [4.503, 8.622, 19.141], [4.696, 1.916, 22.919], [1.198, 1.921, 22.919], [3.04, 0.1, 17.471], [2.777, 8.522, 18.174], [9.948, 3.214, 22.546], [2.949, 9.936, 21.161], [9.956, 2.888, 18.878], [6.445, 3.211, 22.546], [9.896, 9.857, 14.07], [1.198, 7.169, 22.92], [9.951, 8.463, 22.548], [6.184, 7.99, 15.784], [2.948, 1.963, 20.961], [3.272, 3.986, 16.911], [4.698, 0.549, 21.446], [4.696, 5.797, 21.44], [9.93, 10.092, 18.431], [6.451, 7.209, 20.957], [1.661, 3.265, 18.847], [8.194, 1.916, 22.918], [0.461, 8.272, 15.381], [4.777, 5.331, 19.296], [2.802, 1.608, 18.834], [8.199, 7.166, 22.913], [1.197, 5.802, 21.444], [6.541, 1.526, 18.801], [1.194, 4.363, 22.973], [9.991, 1.618, 17.422], [7.975, 3.26, 18.919], [3.945, 5.311, 14.303], [4.696, 4.357, 22.967], [6.643, 4.772, 18.343], [4.651, 1.005, 19.427], [9.954, 1.965, 20.963], [2.949, 8.461, 22.546], [1.624, 0.727, 15.303], [9.035, 5.079, 14.653], [2.989, 6.698, 17.573], [6.534, 10.158, 17.964], [8.196, 4.358, 22.969], [8.653, 8.536, 18.824], [9.95, 9.936, 21.16], [6.354, 7.102, 17.554], [8.153, 5.905, 19.34], [6.447, 4.683, 21.154], [2.888, 5.078, 18.622], [5.669, 3.333, 14.853], [4.699, 7.164, 22.913], [2.947, 7.212, 20.959], [9.959, 7.215, 20.96], [1.172, 5.993, 15.249], [8.197, 5.798, 21.442], [1.133, 0.637, 19.349], [2.945, 4.685, 21.158], [8.198, 0.547, 21.446], [4.7, 9.606, 22.971], [8.196, 9.608, 22.972], [1.2, 9.611, 22.976], [9.898, 6.837, 18.733], [3.169, 9.798, 13.72], [7.224, 4.736, 16.443], [10.346, 5.043, 15.905], [1.158, 5.895, 19.389], [5.645, 3.041, 17.955], [7.494, 3.773, 14.816], [0.24, 2.076, 13.31], [1.239, 8.026, 13.496], [3.259, 10.452, 15.506], [3.845, 3.635, 15.197], [9.902, 6.993, 16.661], [10.141, 9.85, 16.478], [4.754, 9.296, 15.803], [0.315, 3.345, 15.682], [10.03, 4.721, 17.774]]}, "structure_after_r2SCAN": {"cell_angstrom": [10.5, 10.5, 28.0], "elements": "Si Si Si O O Si O Si O O O O O Si O Si O Si O O O Si O O Si O O O O O Si Si Si O Si Si O Si O O O O Si O Si O O O O O Si Si O O O Si Si O O O Si O O Si O O O O O O O O O O Hf O Hf Hf Hf O O Hf O O O O O O Hf Hf O Hf Hf O O Hf Hf O O Hf Hf Hf O O O Hf O Hf O Hf Hf O O O O O Hf O O Hf O O O O O O O O O O Hf O O O O O Hf O O Hf O O O Hf O O W O O Ta O O W Ta O O O O O", "tags": "011111111000010101011101111100100011001111100111110000000001000010010111211122221121122112212122121221212111221211121122111121211211222121222221111111111111111", "positions_angstrom": [[6.223, 4.49, 6.392], [6.337, 4.021, 11.778], [7.593, 3.428, 8.965], [2.855, 1.774, 12.057], [8.861, 7.748, 12.788], [1.131, 5.378, 10.831], [1.034, 4.69, 9.35], [9.423, 7.248, 11.387], [10.173, 5.837, 11.388], [4.187, 0.811, 5.742], [7.568, 8.087, 5.843], [6.368, 3.982, 7.92], [7.666, 4.291, 5.644], [5.047, 6.384, 13.093], [9.73, 7.758, 7.324], [4.417, 1.622, 11.754], [4.166, 2.169, 7.936], [6.833, 10.423, 11.595], [9.373, 4.705, 7.579], [8.63, 2.089, 14.927], [4.559, 1.655, 14.891], [2.911, 8.593, 12.603], [4.89, 8.663, 6.197], [2.662, 3.345, 14.072], [8.827, 9.192, 13.594], [8.251, 7.14, 10.191], [6.544, 9.106, 10.614], [7.545, 0.87, 10.453], [3.679, 10.112, 8.035], [10.27, 10.38, 7.052], [7.568, 0.641, 8.878], [9.988, 9.17, 8.066], [6.169, 7.696, 6.652], [6.127, 0.39, 8.217], [7.343, 8.253, 9.527], [1.828, 2.87, 12.779], [9.416, 6.224, 5.295], [9.2, 7.764, 5.79], [9.122, 3.635, 9.601], [5.077, 3.044, 12.172], [4.123, 7.521, 12.393], [10.353, 8.445, 10.806], [1.366, 8.372, 10.205], [8.571, 9.499, 8.743], [10.389, 3.931, 8.591], [5.766, 5.538, 11.877], [8.044, 1.985, 8.182], [6.671, 3.553, 10.262], [1.835, 6.797, 10.349], [7.939, 10.174, 12.678], [9.216, 4.729, 5.948], [3.746, 9.859, 6.415], [6.428, 7.874, 8.276], [5.076, 3.48, 5.787], [2.205, 9.547, 5.875], [0.645, 10.102, 5.719], [0.906, 2.618, 6.049], [0.977, 9.071, 8.686], [0.717, 1.18, 5.247], [7.641, 3.81, 12.679], [3.995, 2.358, 6.316], [5.842, 6.102, 6.354], [2.51, 2.918, 5.924], [4.596, 0.791, 8.698], [4.462, 1.114, 10.211], [0.59, 2.769, 7.669], [10.373, 3.712, 5.373], [2.478, 9.157, 11.076], [10.183, 8.895, 5.024], [6.18, 7.023, 14.048], [5.528, 0.523, 12.292], [1.731, 4.234, 11.792], [10.627, 4.802, 20.916], [9.06, 0.816, 19.179], [7.133, 8.574, 18.787], [1.462, 8.631, 18.394], [1.878, 0.667, 21.21], [7.127, 8.575, 22.306], [3.623, 3.329, 22.309], [7.127, 10.049, 20.917], [2.603, 8.893, 15.844], [10.562, 1.349, 15.162], [7.127, 2.077, 20.724], [8.111, 8.921, 14.992], [5.146, 8.732, 18.8], [5.375, 2.032, 22.682], [1.877, 2.037, 22.682], [3.595, 0.32, 17.147], [3.432, 8.64, 17.82], [10.627, 3.331, 22.309], [3.628, 10.052, 20.923], [10.627, 3.088, 18.709], [7.124, 3.327, 22.308], [10.27, 9.811, 13.891], [1.877, 7.285, 22.682], [10.63, 8.58, 22.311], [6.521, 8.074, 15.652], [3.627, 2.079, 20.723], [3.853, 3.957, 16.715], [5.377, 0.665, 21.208], [5.375, 5.914, 21.202], [10.568, 10.223, 18.271], [7.13, 7.325, 20.72], [2.312, 3.407, 18.687], [8.873, 2.032, 22.68], [0.849, 8.372, 15.187], [5.428, 5.397, 19.033], [3.447, 1.759, 18.609], [8.878, 7.282, 22.675], [1.876, 5.918, 21.206], [7.203, 1.623, 18.551], [1.873, 4.479, 22.735], [10.61, 1.731, 17.299], [8.652, 3.389, 18.809], [4.197, 5.396, 14.038], [5.376, 4.473, 22.73], [7.361, 4.878, 18.133], [5.309, 1.146, 19.156], [10.633, 2.081, 20.725], [3.628, 8.578, 22.309], [2.046, 0.875, 15.069], [9.455, 5.161, 14.189], [3.701, 6.811, 17.23], [7.187, 10.23, 17.735], [8.875, 4.475, 22.731], [9.312, 8.65, 18.657], [10.629, 10.052, 20.922], [6.994, 7.128, 17.336], [8.815, 6.042, 19.123], [7.126, 4.799, 20.917], [3.54, 5.222, 18.356], [6.187, 3.843, 14.88], [5.378, 7.28, 22.675], [3.626, 7.329, 20.722], [10.638, 7.331, 20.723], [1.484, 5.963, 15.103], [8.876, 5.914, 21.204], [1.829, 0.728, 19.118], [3.624, 4.801, 20.92], [8.877, 0.664, 21.209], [5.379, 9.722, 22.734], [8.876, 9.724, 22.734], [1.879, 9.727, 22.739], [10.563, 6.963, 18.526], [3.518, 9.831, 13.482], [8.328, 4.745, 16.313], [10.558, 5.168, 15.711], [1.872, 6.069, 19.147], [6.428, 3.16, 17.631], [8.052, 3.805, 14.599], [0.482, 2.15, 13.223], [1.624, 7.993, 13.319], [3.661, 10.598, 15.223], [4.281, 3.713, 14.95], [10.258, 7.122, 16.431], [10.59, 9.978, 16.291], [5.086, 9.371, 15.668], [0.464, 3.442, 15.527], [10.707, 4.898, 17.647]]}, "run_times": ["melt and quench of 2 cells with the learned potential PET-MAD, 64 runs (159 atoms): 2,509 to 5,052 s each on 4 vCPUs (AMD EPYC, Intel Xeon).", "r²SCAN relaxation, 128 runs (159 atoms): 104 to 680 s each on 16 vCPUs (AMD EPYC, Intel Xeon).", "HSE06 single point, 4 runs (159 atoms): 399 to 726 s each on 16 vCPUs (AMD EPYC)."]}